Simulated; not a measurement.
{"material": "amorphous Zr₀.₉Hf₀.₁O₂ on 3C-SiC", "family": "amorphous insulators on silicon, germanium and other cubic channels", "design": {"channel": "3C-SiC", "host": "Zr", "guest": "Hf", "share": 0.1, "nitrogen": 0}, "what": "one periodic stack of partly crystallised Zr₀.₉Hf₀.₁O₂ and 3C-SiC(001), with two interfaces", "formula": "Hf3Zr24C60O74Si70", "method": "A stack is periodic, with two abrupt interfaces on 3C-SiC(001), and has no native oxide, interlayer, hydrogen or fixed charge. Both of the channel's faces end in Si. The insulator has just enough extra anions to take the electrons of the faces' cut bonds. The insulator was melted and quenched between the faces by the learned potential PET-MAD, with every mass set to 25 u, under restraints that keep the channel whole, its back bonds free of anions, the anions apart and the film unpolarised. Then r²SCAN relaxed it for up to about eight steps at one k-point, with the channel's inner planes held, and lined up the two sides by the potentials at their atoms. The insulator's edges are medians over 6 cells of the glass alone, which PET-MAD quenched and r²SCAN relaxed. They are from PBE0 with 1/ε∞ of exact exchange, in one snapshot of PET-MAD's zero-point and 300 K vibrations. The channel's edges are HSE06's at r²SCAN's lattice, with the valence edge raised as spin–orbit coupling raises r²SCAN's. The code is our DFT code, but for the channel's lattice and spin–orbit shift and the glass's ε∞, which are VASP's.", "check_against_measurements": {"summary": "This method failed its check, against internal photoemission from one group on 12 channels and photoemission from seven groups on silicon. Between channels, a change in the insulator's conduction edge over the channel's valence edge was 0.68 eV off (root mean square), where 0.5 was allowed and predicting no change gives 0.70. A change of insulator was 0.69 eV off for electrons, against 0.64, and 0.87 for holes, against 0.92. Without silica, both were about twice as far off as predicting no change. Against internal photoemission, the conduction edges of insulators other than silica lay 0.5 eV too low on silicon, on average, and 0.5 eV too high on germanium. Barriers for holes were 0.7 eV too high on average, and Al₂O₃'s and HfO₂'s on silicon 0.9 to 2.3 eV too high. Nine of the alloy channels weren't compared, SiGe among them. The channel's gap, which the barrier for electrons subtracts, is unchecked, as are the density, the permittivity and the bonds.", "properties": {}}, "caveats": ["The potential feels no long-range field, and it sets where the ions near the interface end up, and so the interface's dipole. Melting eight pairs again in r²SCAN moved their mean barriers by up to 0.7 eV, and the standard errors leave that out.", "A stack has a gap if r²SCAN gives it over 0.3 eV at its one k-point. The others are averaged in, and the mean is unsound if they are the majority.", "By our own rule, a cell is partly crystallised if its cations' strongest Bragg peak is over half a perfect crystal's. Glassy ones have 0.15 to 0.4 of it, and some lie between.", "The hybrid's gaps of these glasses can miss those of real films by about 2 eV either way. Silica's is 9.9 eV against a measured 8.9 (Afanas'ev and Stesmans, 2000)."], "this_stack": {"electron_barrier_ev": 2.165, "hole_barrier_ev": 1.19, "r2scan_gap_at_one_k_point_ev": 2.676}, "mean_of_all_stacks": {"electron_barrier_ev": 2.061, "hole_barrier_ev": 1.294, "percent_with_a_gap": 100.0}, "partly_crystallised": true, "strongest_bragg_peak_of_the_cations": 0.573, "mean_atom_of_the_channel_faces": {"bonds_to_insulator_anions": 2.0, "bonds_to_insulator_cations": 0.0, "bonds_along_the_face": 0.0, "share_with_under_four_bonds": 0.0}, "largest_force_left_ev_angstrom": 0.035, "quench_ps": 14.4, "structure_from_learned_potential": {"lattice_angstrom": [[8.708, 4.354, 0.0], [-4.354, 8.708, 0.0], [0.0, 0.0, 29.149]], "sites_fractional": [["Si", 0.0254, 0.0009, 0.4546], ["Si", 0.313, 0.1061, 0.4442], ["Si", 0.2339, 0.4148, 0.4525], ["Si", 0.5186, 0.5073, 0.4438], ["Si", 0.3841, 0.7952, 0.4434], ["Si", 0.665, 0.8928, 0.4501], ["Si", 0.5883, 0.1977, 0.4435], ["Si", 0.874, 0.2851, 0.4553], ["Si", 0.8054, 0.6019, 0.4472], ["Si", 0.0979, 0.6983, 0.4469], ["C", 0.2541, 0.2582, 0.4121], ["C", 0.3466, 0.9513, 0.4085], ["C", 0.4501, 0.6508, 0.408], ["C", 0.5517, 0.3517, 0.408], ["C", 0.6425, 0.0448, 0.4102], ["C", 0.7477, 0.7535, 0.4124], ["C", 0.8538, 0.4438, 0.4142], ["C", 0.9491, 0.1451, 0.417], ["C", 0.0501, 0.8532, 0.4127], ["C", 0.1555, 0.5486, 0.4123], ["Si", 0.099, 0.2027, 0.3758], ["Si", 0.1968, 0.9008, 0.3726], ["Si", 0.3001, 0.599, 0.3724], ["Si", 0.4008, 0.3027, 0.3722], ["Si", 0.4977, 0.9985, 0.3716], ["Si", 0.6012, 0.7015, 0.3725], ["Si", 0.7044, 0.3992, 0.3731], ["Si", 0.7996, 0.0958, 0.3752], ["Si", 0.8983, 0.8036, 0.3747], ["Si", 0.0028, 0.4962, 0.3753], ["C", 0.15, 0.05, 0.3361], ["C", 0.45, 0.15, 0.3361], ["C", 0.35, 0.45, 0.3361], ["C", 0.65, 0.55, 0.3361], ["C", 0.55, 0.85, 0.3361], ["C", 0.85, 0.95, 0.3361], ["C", 0.75, 0.25, 0.3361], ["C", 0.05, 0.35, 0.3361], ["C", 0.95, 0.65, 0.3361], ["C", 0.25, 0.75, 0.3361], ["Si", 0.0, 0.0, 0.2987], ["Si", 0.3, 0.1, 0.2987], ["Si", 0.2, 0.4, 0.2987], ["Si", 0.5, 0.5, 0.2987], ["Si", 0.4, 0.8, 0.2987], ["Si", 0.7, 0.9, 0.2987], ["Si", 0.6, 0.2, 0.2987], ["Si", 0.9, 0.3, 0.2987], ["Si", 0.8, 0.6, 0.2987], ["Si", 0.1, 0.7, 0.2987], ["C", 0.25, 0.25, 0.2614], ["C", 0.35, 0.95, 0.2614], ["C", 0.45, 0.65, 0.2614], ["C", 0.55, 0.35, 0.2614], ["C", 0.65, 0.05, 0.2614], ["C", 0.75, 0.75, 0.2614], ["C", 0.85, 0.45, 0.2614], ["C", 0.95, 0.15, 0.2614], ["C", 0.05, 0.85, 0.2614], ["C", 0.15, 0.55, 0.2614], ["Si", 0.1, 0.2, 0.2241], ["Si", 0.2, 0.9, 0.2241], ["Si", 0.3, 0.6, 0.2241], ["Si", 0.4, 0.3, 0.2241], ["Si", 0.5, 1.0, 0.2241], ["Si", 0.6, 0.7, 0.2241], ["Si", 0.7, 0.4, 0.2241], ["Si", 0.8, 0.1, 0.2241], ["Si", 0.9, 0.8, 0.2241], ["Si", 1.0, 0.5, 0.2241], ["C", 0.15, 0.05, 0.1867], ["C", 0.45, 0.15, 0.1867], ["C", 0.35, 0.45, 0.1867], ["C", 0.65, 0.55, 0.1867], ["C", 0.55, 0.85, 0.1867], ["C", 0.85, 0.95, 0.1867], ["C", 0.75, 0.25, 0.1867], ["C", 0.05, 0.35, 0.1867], ["C", 0.95, 0.65, 0.1867], ["C", 0.25, 0.75, 0.1867], ["Si", 0.0, 0.0, 0.1494], ["Si", 0.3, 0.1, 0.1494], ["Si", 0.2, 0.4, 0.1494], ["Si", 0.5, 0.5, 0.1494], ["Si", 0.4, 0.8, 0.1494], ["Si", 0.7, 0.9, 0.1494], ["Si", 0.6, 0.2, 0.1494], ["Si", 0.9, 0.3, 0.1494], ["Si", 0.8, 0.6, 0.1494], ["Si", 0.1, 0.7, 0.1494], ["C", 0.25, 0.25, 0.112], ["C", 0.35, 0.95, 0.112], ["C", 0.45, 0.65, 0.112], ["C", 0.55, 0.35, 0.112], ["C", 0.65, 0.05, 0.112], ["C", 0.75, 0.75, 0.112], ["C", 0.85, 0.45, 0.112], ["C", 0.95, 0.15, 0.112], ["C", 0.05, 0.85, 0.112], ["C", 0.15, 0.55, 0.112], ["Si", 0.1007, 0.2034, 0.0753], ["Si", 0.198, 0.8987, 0.0749], ["Si", 0.2941, 0.6002, 0.0728], ["Si", 0.3983, 0.3026, 0.075], ["Si", 0.5041, 0.0016, 0.0742], ["Si", 0.6009, 0.7017, 0.075], ["Si", 0.6984, 0.3999, 0.0749], ["Si", 0.7951, 0.1011, 0.0743], ["Si", 0.9003, 0.8, 0.0758], ["Si", 0.0045, 0.5011, 0.0736], ["C", 0.1491, 0.0507, 0.0397], ["C", 0.4515, 0.1526, 0.0389], ["C", 0.345, 0.4507, 0.0356], ["C", 0.6499, 0.5521, 0.0384], ["C", 0.5546, 0.8518, 0.0347], ["C", 0.8484, 0.9496, 0.0391], ["C", 0.7434, 0.2501, 0.035], ["C", 0.055, 0.3514, 0.0352], ["C", 0.9516, 0.6528, 0.0372], ["C", 0.2418, 0.7517, 0.0332], ["Si", 0.9932, 0.0192, 0.0046], ["Si", 0.3041, 0.0888, 0.0051], ["Si", 0.2104, 0.3766, 0.9932], ["Si", 0.4951, 0.515, 0.0022], ["Si", 0.3994, 0.8019, 0.0002], ["Si", 0.7164, 0.8777, 0.9982], ["Si", 0.5815, 0.2267, 0.9972], ["Si", 0.8993, 0.3022, 0.0017], ["Si", 0.805, 0.5868, 0.0026], ["Si", 0.0782, 0.7275, 0.9942], ["Zr", 0.0118, 0.8061, 0.8007], ["O", 0.7625, 0.7235, 0.9722], ["Zr", 0.589, 0.3452, 0.7987], ["O", 0.5972, 0.5017, 0.7281], ["O", 0.9529, 0.649, 0.4735], ["O", 0.4354, 0.9401, 0.865], ["Zr", 0.2395, 0.406, 0.5668], ["O", 0.8559, 0.7264, 0.5635], ["O", 0.0464, 0.6584, 0.9456], ["O", 0.8857, 0.4164, 0.7215], ["O", 0.261, 0.1805, 0.8833], ["O", 0.1949, 0.775, 0.7648], ["O", 0.5712, 0.1961, 0.8483], ["O", 0.0006, 0.7395, 0.8658], ["O", 0.3286, 0.617, 0.7109], ["Zr", 0.6732, 0.607, 0.5957], ["O", 0.8802, 0.2892, 0.6422], ["O", 0.2376, 0.4483, 0.6386], ["O", 0.359, 0.9921, 0.5603], ["O", 0.2435, 0.7515, 0.4732], ["Zr", 0.8541, 0.2961, 0.5685], ["O", 0.2756, 0.5766, 0.8525], ["O", 0.5435, 0.3794, 0.974], ["O", 0.0574, 0.6534, 0.6641], ["O", 0.2285, 0.6324, 0.5656], ["O", 0.1028, 0.2023, 0.6854], ["O", 0.1814, 0.0622, 0.4763], ["Hf", 0.7185, 0.3295, 0.6939], ["O", 0.7995, 0.26, 0.8035], ["O", 0.1925, 0.4516, 0.9452], ["Hf", 0.4898, 0.1394, 0.5865], ["O", 0.2623, 0.2221, 0.9752], ["O", 0.7174, 0.2461, 0.4735], ["O", 0.5175, 0.8383, 0.4731], ["O", 0.3846, 0.2971, 0.6912], ["O", 0.7396, 0.9406, 0.4953], ["Zr", 0.971, 0.3811, 0.7877], ["O", 0.344, 0.8456, 0.6522], ["O", 0.7708, 0.1119, 0.6957], ["O", 0.7389, 0.8584, 0.8578], ["O", 0.0158, 0.4547, 0.5905], ["O", 0.941, 0.28, 0.506], ["O", 0.0265, 0.3602, 0.8602], ["O", 0.8513, 0.718, 0.7584], ["O", 0.5133, 0.0819, 0.6498], ["O", 0.5958, 0.815, 0.5767], ["O", 0.5968, 0.2256, 0.7413], ["O", 0.7334, 0.4504, 0.558], ["Zr", 0.3711, 0.7896, 0.5887], ["O", 0.9225, 0.0429, 0.8801], ["O", 0.7416, 0.96, 0.9519], ["Zr", 0.2012, 0.7809, 0.6937], ["O", 0.8033, 0.616, 0.6473], ["O", 0.1331, 0.8608, 0.5926], ["Zr", 0.5737, 0.0235, 0.7124], ["O", 0.8503, 0.4451, 0.9745], ["Zr", 0.6388, 0.6701, 0.7682], ["Zr", 0.3679, 0.9033, 0.8021], ["O", 0.9432, 0.0782, 0.5857], ["Zr", 0.0342, 0.6666, 0.592], ["O", 0.615, 0.4111, 0.6428], ["Zr", 0.2693, 0.5595, 0.7823], ["Zr", 0.8473, 0.7729, 0.6885], ["Hf", 0.428, 0.4826, 0.6689], ["O", 0.6575, 0.557, 0.4726], ["Zr", 0.9406, 0.0763, 0.6585], ["O", 0.1718, 0.2124, 0.5784], ["O", 0.6476, 0.82, 0.7075], ["Zr", 0.0519, 0.4055, 0.6691], ["O", 0.1699, 0.9591, 0.8252], ["O", 0.5892, 0.9602, 0.7836], ["O", 0.9034, 0.9788, 0.7884], ["O", 0.0981, 0.215, 0.7874], ["O", 0.5624, 0.1356, 0.9522], ["O", 0.9512, 0.1593, 0.9756], ["O", 0.4253, 0.3244, 0.5732], ["Zr", 0.4464, 0.1151, 0.8957], ["O", 0.4509, 0.1511, 0.4736], ["O", 0.9862, 0.9562, 0.5067], ["Zr", 0.7824, 0.9278, 0.5626], ["O", 0.0345, 0.8876, 0.9725], ["Zr", 0.0887, 0.1418, 0.8524], ["Zr", 0.8711, 0.8587, 0.9069], ["Zr", 0.1376, 0.032, 0.5531], ["O", 0.688, 0.1346, 0.5692], ["O", 0.6727, 0.5251, 0.8149], ["O", 0.3587, 0.0331, 0.7435], ["O", 0.4491, 0.6578, 0.974], ["O", 0.4671, 0.6124, 0.613], ["O", 0.3752, 0.3705, 0.7854], ["Zr", 0.108, 0.542, 0.8856], ["O", 0.058, 0.5689, 0.8027], ["O", 0.4432, 0.7105, 0.7897], ["O", 0.1472, 0.4237, 0.7356], ["O", 0.3867, 0.4631, 0.4741], ["Zr", 0.7453, 0.0415, 0.8228], ["O", 0.1615, 0.3995, 0.5008], ["Zr", 0.2622, 0.2301, 0.7371], ["O", 0.8245, 0.9069, 0.636], ["O", 0.3499, 0.9497, 0.9739], ["O", 0.0243, 0.9081, 0.6967]]}, "structure_after_r2scan": {"lattice_angstrom": [[8.708, 4.354, 0.0], [-4.354, 8.708, 0.0], [0.0, 0.0, 29.149]], "sites_fractional": [["Si", 0.0272, 0.9988, 0.4559], ["Si", 0.3144, 0.1059, 0.4436], ["Si", 0.232, 0.4171, 0.4522], ["Si", 0.5189, 0.5056, 0.4442], ["Si", 0.387, 0.7957, 0.4436], ["Si", 0.669, 0.8912, 0.4491], ["Si", 0.5904, 0.197, 0.4435], ["Si", 0.8758, 0.2819, 0.4536], ["Si", 0.8056, 0.6002, 0.4465], ["Si", 0.0995, 0.6978, 0.4463], ["C", 0.2532, 0.2585, 0.4124], ["C", 0.3477, 0.9508, 0.4084], ["C", 0.4511, 0.65, 0.4084], ["C", 0.5523, 0.3513, 0.4081], ["C", 0.6439, 0.0441, 0.41], ["C", 0.7474, 0.7512, 0.4116], ["C", 0.8539, 0.4424, 0.4137], ["C", 0.9502, 0.1417, 0.4163], ["C", 0.0509, 0.8532, 0.4129], ["C", 0.1562, 0.5488, 0.4115], ["Si", 0.099, 0.2016, 0.3759], ["Si", 0.1973, 0.901, 0.3728], ["Si", 0.3011, 0.5991, 0.3725], ["Si", 0.4006, 0.3031, 0.3725], ["Si", 0.4986, 0.9983, 0.3718], ["Si", 0.6011, 0.701, 0.3725], ["Si", 0.7042, 0.3988, 0.3732], ["Si", 0.8004, 0.0951, 0.3752], ["Si", 0.8989, 0.8033, 0.3748], ["Si", 0.0029, 0.4963, 0.3751], ["C", 0.15, 0.05, 0.3361], ["C", 0.45, 0.15, 0.3361], ["C", 0.35, 0.45, 0.3361], ["C", 0.65, 0.55, 0.3361], ["C", 0.55, 0.85, 0.3361], ["C", 0.85, 0.95, 0.3361], ["C", 0.75, 0.25, 0.3361], ["C", 0.05, 0.35, 0.3361], ["C", 0.95, 0.65, 0.3361], ["C", 0.25, 0.75, 0.3361], ["Si", 0.0, 0.0, 0.2987], ["Si", 0.3, 0.1, 0.2987], ["Si", 0.2, 0.4, 0.2987], ["Si", 0.5, 0.5, 0.2987], ["Si", 0.4, 0.8, 0.2987], ["Si", 0.7, 0.9, 0.2987], ["Si", 0.6, 0.2, 0.2987], ["Si", 0.9, 0.3, 0.2987], ["Si", 0.8, 0.6, 0.2987], ["Si", 0.1, 0.7, 0.2987], ["C", 0.25, 0.25, 0.2614], ["C", 0.35, 0.95, 0.2614], ["C", 0.45, 0.65, 0.2614], ["C", 0.55, 0.35, 0.2614], ["C", 0.65, 0.05, 0.2614], ["C", 0.75, 0.75, 0.2614], ["C", 0.85, 0.45, 0.2614], ["C", 0.95, 0.15, 0.2614], ["C", 0.05, 0.85, 0.2614], ["C", 0.15, 0.55, 0.2614], ["Si", 0.1, 0.2, 0.2241], ["Si", 0.2, 0.9, 0.2241], ["Si", 0.3, 0.6, 0.2241], ["Si", 0.4, 0.3, 0.2241], ["Si", 0.5, 1.0, 0.2241], ["Si", 0.6, 0.7, 0.2241], ["Si", 0.7, 0.4, 0.2241], ["Si", 0.8, 0.1, 0.2241], ["Si", 0.9, 0.8, 0.2241], ["Si", 1.0, 0.5, 0.2241], ["C", 0.15, 0.05, 0.1867], ["C", 0.45, 0.15, 0.1867], ["C", 0.35, 0.45, 0.1867], ["C", 0.65, 0.55, 0.1867], ["C", 0.55, 0.85, 0.1867], ["C", 0.85, 0.95, 0.1867], ["C", 0.75, 0.25, 0.1867], ["C", 0.05, 0.35, 0.1867], ["C", 0.95, 0.65, 0.1867], ["C", 0.25, 0.75, 0.1867], ["Si", 0.0, 0.0, 0.1494], ["Si", 0.3, 0.1, 0.1494], ["Si", 0.2, 0.4, 0.1494], ["Si", 0.5, 0.5, 0.1494], ["Si", 0.4, 0.8, 0.1494], ["Si", 0.7, 0.9, 0.1494], ["Si", 0.6, 0.2, 0.1494], ["Si", 0.9, 0.3, 0.1494], ["Si", 0.8, 0.6, 0.1494], ["Si", 0.1, 0.7, 0.1494], ["C", 0.25, 0.25, 0.112], ["C", 0.35, 0.95, 0.112], ["C", 0.45, 0.65, 0.112], ["C", 0.55, 0.35, 0.112], ["C", 0.65, 0.05, 0.112], ["C", 0.75, 0.75, 0.112], ["C", 0.85, 0.45, 0.112], ["C", 0.95, 0.15, 0.112], ["C", 0.05, 0.85, 0.112], ["C", 0.15, 0.55, 0.112], ["Si", 0.1012, 0.2024, 0.0753], ["Si", 0.198, 0.8983, 0.0747], ["Si", 0.295, 0.5996, 0.0729], ["Si", 0.3984, 0.3019, 0.075], ["Si", 0.5042, 0.0013, 0.074], ["Si", 0.6015, 0.7017, 0.0746], ["Si", 0.6983, 0.3994, 0.075], ["Si", 0.7953, 0.1003, 0.0743], ["Si", 0.9003, 0.7999, 0.0754], ["Si", 0.0045, 0.5002, 0.0739], ["C", 0.1497, 0.0498, 0.0396], ["C", 0.4509, 0.1522, 0.0391], ["C", 0.3456, 0.45, 0.036], ["C", 0.6497, 0.551, 0.0387], ["C", 0.5558, 0.8519, 0.0342], ["C", 0.8479, 0.9493, 0.0386], ["C", 0.7438, 0.2499, 0.0357], ["C", 0.0545, 0.3504, 0.0359], ["C", 0.9526, 0.651, 0.0375], ["C", 0.2427, 0.7508, 0.0332], ["Si", 0.9938, 0.0183, 0.0047], ["Si", 0.3038, 0.0898, 0.0047], ["Si", 0.2097, 0.3762, 0.9949], ["Si", 0.4955, 0.5127, 0.0023], ["Si", 0.4006, 0.8003, 0.0004], ["Si", 0.7177, 0.8788, 0.9965], ["Si", 0.5829, 0.2256, 0.9982], ["Si", 0.8994, 0.3007, 0.0023], ["Si", 0.8054, 0.5842, 0.0035], ["Si", 0.08, 0.7232, 0.9945], ["Zr", 0.0304, 0.7693, 0.7995], ["O", 0.765, 0.7199, 0.9728], ["Zr", 0.6118, 0.2942, 0.8023], ["O", 0.6214, 0.4759, 0.7147], ["O", 0.953, 0.6487, 0.4714], ["O", 0.4487, 0.8889, 0.8677], ["Zr", 0.2546, 0.4074, 0.5641], ["O", 0.8815, 0.7128, 0.5608], ["O", 0.045, 0.6616, 0.9442], ["O", 0.9056, 0.3819, 0.7232], ["O", 0.2876, 0.1371, 0.885], ["O", 0.2199, 0.7363, 0.7662], ["O", 0.5906, 0.1464, 0.8515], ["O", 0.005, 0.7044, 0.8634], ["O", 0.348, 0.5785, 0.71], ["Zr", 0.7078, 0.5985, 0.5885], ["O", 0.9089, 0.2679, 0.6435], ["O", 0.2574, 0.4245, 0.6374], ["O", 0.376, 0.9938, 0.5691], ["O", 0.2455, 0.7506, 0.4727], ["Zr", 0.9128, 0.2876, 0.569], ["O", 0.2895, 0.5518, 0.8525], ["O", 0.544, 0.3768, 0.9745], ["O", 0.0757, 0.6288, 0.6662], ["O", 0.2564, 0.6329, 0.5696], ["O", 0.1279, 0.1725, 0.6849], ["O", 0.1857, 0.0604, 0.4767], ["Hf", 0.7414, 0.2933, 0.692], ["O", 0.8212, 0.2172, 0.8073], ["O", 0.1903, 0.4548, 0.9477], ["Hf", 0.5284, 0.1488, 0.5975], ["O", 0.2589, 0.2231, 0.9756], ["O", 0.7209, 0.2441, 0.4728], ["O", 0.5212, 0.8401, 0.4731], ["O", 0.3965, 0.2695, 0.6916], ["O", 0.7576, 0.9304, 0.4923], ["Zr", 0.9883, 0.3451, 0.7888], ["O", 0.37, 0.8115, 0.6548], ["O", 0.7958, 0.0798, 0.6948], ["O", 0.7526, 0.8271, 0.8635], ["O", 0.038, 0.4548, 0.5909], ["O", 0.9532, 0.2692, 0.5018], ["O", 0.051, 0.3284, 0.8612], ["O", 0.8715, 0.6782, 0.7566], ["O", 0.5316, 0.0358, 0.6538], ["O", 0.62, 0.8011, 0.5735], ["O", 0.6214, 0.1965, 0.7416], ["O", 0.7651, 0.4237, 0.561], ["Zr", 0.4086, 0.784, 0.5907], ["O", 0.9509, 0.0063, 0.8814], ["O", 0.7479, 0.95, 0.9483], ["Zr", 0.2262, 0.7497, 0.696], ["O", 0.8166, 0.5892, 0.6453], ["O", 0.1445, 0.8607, 0.5965], ["Zr", 0.5972, 0.9895, 0.715], ["O", 0.8513, 0.4435, 0.9751], ["Zr", 0.6583, 0.6261, 0.7617], ["Zr", 0.391, 0.8615, 0.8036], ["O", 0.9621, 0.0645, 0.5867], ["Zr", 0.0563, 0.6679, 0.5942], ["O", 0.6112, 0.3143, 0.6394], ["Zr", 0.2916, 0.5205, 0.7824], ["Zr", 0.8715, 0.7429, 0.6879], ["Hf", 0.4515, 0.451, 0.6654], ["O", 0.6586, 0.5556, 0.4731], ["Zr", 0.9675, 0.0463, 0.6589], ["O", 0.1515, 0.2216, 0.5707], ["O", 0.6726, 0.79, 0.7077], ["Zr", 0.0771, 0.3817, 0.6714], ["O", 0.1888, 0.9224, 0.8252], ["O", 0.606, 0.9264, 0.7864], ["O", 0.9165, 0.9362, 0.789], ["O", 0.1174, 0.1803, 0.788], ["O", 0.5717, 0.1294, 0.9545], ["O", 0.9503, 0.1583, 0.9761], ["O", 0.425, 0.3049, 0.5695], ["Zr", 0.4671, 0.063, 0.8995], ["O", 0.4522, 0.1504, 0.4724], ["O", 0.9998, 0.9494, 0.5093], ["Zr", 0.8079, 0.9225, 0.5593], ["O", 0.0372, 0.8848, 0.9737], ["Zr", 0.1134, 0.1056, 0.8531], ["Zr", 0.8922, 0.8259, 0.9112], ["Zr", 0.1621, 0.0264, 0.5542], ["O", 0.7072, 0.1082, 0.5705], ["O", 0.6956, 0.478, 0.8073], ["O", 0.3795, 0.9972, 0.7452], ["O", 0.4496, 0.6561, 0.9745], ["O", 0.5078, 0.5865, 0.6125], ["O", 0.4003, 0.3348, 0.7865], ["Zr", 0.1183, 0.5202, 0.884], ["O", 0.076, 0.5333, 0.8029], ["O", 0.4694, 0.6696, 0.7877], ["O", 0.1676, 0.3899, 0.7372], ["O", 0.387, 0.4606, 0.4744], ["Zr", 0.7656, 0.9995, 0.8268], ["O", 0.1577, 0.418, 0.5007], ["Zr", 0.2829, 0.1922, 0.7372], ["O", 0.8593, 0.8735, 0.6341], ["O", 0.3532, 0.9491, 0.9732], ["O", 0.0472, 0.8777, 0.6992]]}, "definitions": "The barrier for holes is the channel's valence edge less the insulator's, and that for electrons is the insulator's conduction edge less the channel's. By our own rule, the glass's valence edge passes over one filled level for every 20 anions, which in oxides usually puts it 0.2 to 0.7 eV under the highest, and with nitrogen can put it further. Its conduction edge passes over up to as many empty levels that are spread over fewer than ten atoms.", "run_times": ["r²SCAN and HSE06 on the channel's crystal in our DFT code (8 atoms): 9 s on 16 vCPUs (AMD EPYC).", "melt, quench and vibrations of the glass with PET-MAD, 6 runs (99 atoms): 2,124 to 2,845 s each on 4 vCPUs (AMD EPYC).", "r²SCAN relaxation of the glass in our DFT code, 6 runs (99 atoms): 138 to 307 s each on 16 vCPUs (AMD EPYC).", "levels of the glass in our DFT code, once with HSE06 and twice with dielectric-dependent PBE0, 6 runs (99 atoms): 221 to 571 s each on 16 vCPUs (AMD EPYC, Intel Xeon).", "melt and quench of the insulator on the channel with PET-MAD, 10 runs (231 atoms): 583 to 1,008 s each on 16 vCPUs (AMD EPYC, Intel Xeon).", "r²SCAN relaxation of the stack in our DFT code, 10 runs (231 atoms): 74 to 255 s each on 16 vCPUs (AMD EPYC, Intel Xeon)."]}